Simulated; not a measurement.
{"formula": "MnAl2AsO8", "space_group": "Cmmm", "property": "orbital make-up of the electronic states", "method": {"name": "r²SCAN+U (U = 1.7 eV on Mn), with Löwdin's projections of the states", "program": "our DFT code", "known_error": "In our tests on eleven compounds of Cr to Ni, VASP's U, which acts on other orbitals than our DFT code's, gave the d states 1 to 9 points more of the valence edge, in one made the lowest empty state another band's, and moved the d states' centre up by up to 0.4 eV and the anion's p down by up to 0.6 in the five where those were compared, while another choice of orbitals often changes a share by 10 to 60% of itself."}, "notes": ["Our DFT code projects the states on free atoms' orbitals, made orthogonal by Löwdin's method, and our own script averages over energy, so counts and shares are approximate.", "A shell's centre is the mean energy of the middle 80% of its filled states, over all its element's atoms, and its marks are the means around their 10% and 90% points. Its count includes its share of the bonds, so a formally empty shell has one too.", "What a shell has below the lowest energy that is counted, as in the 2s bands of N, O and F, is left out, so its count can be short.", "Energies are from the Fermi level, and states are counted down to −12 eV, or −17 for As 4s. A shell may have gaps between its marks, so its centre is a mean and needn't be a level. Weight in a distant band can pull a mark far out, and the centre too.", "The U lowers the filled states of the shell that it acts on and raises the empty ones, so these figures depend on its size.", "Densities of states are of both spins, and are converged to about 5%, except beside narrow peaks and in dips. Those at the Fermi level are averaged over about 0.1 eV, so beside a steep edge they take in its tail.", "The rest of the states lies in shells that aren't named, such as most elements' outer s, or in no orbital, as between the atoms. Most metals' empty p shells aren't projected on, so their neighbours' counts and shares take in part of that weight.", "The remaining notes are on the crystal's structure and ground state.", "r²SCAN+U can choose the wrong magnetic order, or give one to a crystal that really has none."], "caution": "The crystal's structure or ground state is in some doubt; see the notes after the results.", "structure": {"cell": {"a": 6.084, "b": 6.273, "c": 5.696}, "sites": [["Mn", "2a", 0, 0, 0], ["Al", "4l", 0, 0.5, 0.2516], ["As", "2d", 0, 0, 0.5], ["O", "4g", 0.3046, 0, 0], ["O", "4h", 0.2989, 0, 0.5], ["O", "8n", 0, 0.1927, 0.2572]], "relaxed_in": "r²SCAN+U (U = 1.7 eV on Mn)", "starting_structure": "a calculated one from the Alexandria database"}, "values": {"filled_shells": {"Mn 3d": {"electrons_per_atom": 4.7, "centre_eV": -4.07, "lower_mark_eV": -6.1, "upper_mark_eV": -1.6}, "Al 3p": {"electrons_per_atom": 0.6, "centre_eV": -4.19, "lower_mark_eV": -7.1, "upper_mark_eV": -1.9}, "As 4s": {"electrons_per_atom": 0.7, "centre_eV": -9.79, "lower_mark_eV": -10.3, "upper_mark_eV": -7.3}, "As 4p": {"electrons_per_atom": 1.2, "centre_eV": -5.87, "lower_mark_eV": -7.1, "upper_mark_eV": -3.5}, "O 2p": {"electrons_per_atom": 5.0, "centre_eV": -2.91, "lower_mark_eV": -6.2, "upper_mark_eV": -0.6}}, "states_at_the_fermi_level_per_eV_per_atom": 0.26, "mean_states_per_eV_per_atom_in_ranges_from_the_fermi_level": {"−1.5 to 0 eV": 0.67, "−0.3 to 0 eV": 0.41, "0 to 0.3 eV": 0.21, "0 to 1.5 eV": 0.056}, "shares_at_the_fermi_level_percent": {"O 2p": 94, "Mn 3d": 4, "the rest": 1}, "states_at_the_fermi_level_per_eV_per_atom_of_its_element": {"Mn 3d": 0.12, "Al 3p": 0.005, "As 4s": 0.001, "As 4p": 0.005, "O 2p": 0.36}}, "ground_state": {"method": "r²SCAN+U", "program": "our DFT code", "energy_above_hull_meV_per_atom": 67, "magnetic_order": "ferromagnetic", "kind_of_order_is_decided_in_this_method": false}, "notes_on_the_results": {"notes": ["Within 1.5 eV of the Fermi level the density of states, per eV and atom and averaged over about 0.1 eV, is highest (0.86) at −0.50 eV. Within 1.5 eV of the Fermi level it is lowest (0.000) at +1.40 eV.", "The remaining notes are on the crystal's structure and ground state.", "The magnetic order is undecided, since the lowest states are too close to rank with confidence.", "The electrons with a U may settle in several states, and this is the lowest that a search found in this cell.", "The ground state's Fermi level lies about 0.7 eV below a gap of about 1.5 eV, with 1 hole between them for every 12 atoms.", "The crystal comes out as a metal with its U, which suits insulators: a U favours moments, and an order of charges or orbitals that would open a gap can be missed."]}, "run_times": {"this_property": ["Our DFT code, r²SCAN+U single point with density of states (12 atoms, 384 k-points, 2,700-point k-mesh for the density of states, spin-polarised): 41 s on 16 vCPUs (AMD EPYC)."]}}